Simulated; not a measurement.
{"formula": "Fe2Ni2Pd2Pt", "space_group": "C2/m", "property": "orbital make-up of the electronic states", "method": {"name": "r²SCAN, with Löwdin's projections of the states", "program": "our DFT code", "known_error": "In our tests on 61 crystals, our DFT code and VASP agreed within 0.05 eV on a centre and 1 point on a share nine times in ten, but another choice of orbitals often changes a share by 10 to 60% of itself, and typically moves a centre by 0.1 eV, or by 0.3 for an early metal's d and 0.7 for a metal's p."}, "notes": ["Our DFT code projects the states on free atoms' orbitals, made orthogonal by Löwdin's method, and our own script averages over energy, so counts and shares are approximate.", "A shell's centre is the mean energy of the middle 80% of its filled states, over all its element's atoms, and its marks are the means around their 10% and 90% points. Its count includes its share of the bonds, so a formally empty shell has one too.", "Energies are from the Fermi level, and states are counted down to −12 eV. A shell may have gaps between its marks, so its centre is a mean and needn't be a level. Weight in a distant band can pull a mark far out, and the centre too.", "Densities of states are of both spins, and are converged to about 5%, except beside narrow peaks and in dips. Those at the Fermi level are averaged over about 0.1 eV, so beside a steep edge they take in its tail.", "The rest of the states lies in shells that aren't named, such as most elements' outer s, or in no orbital, as between the atoms. Most metals' empty p shells aren't projected on, so their neighbours' counts and shares take in part of that weight.", "These states are calculated without spin–orbit coupling, which would split Pt 5d.", "The remaining notes are on the crystal's structure and ground state.", "r²SCAN puts the magnetic metals Cr, Fe and Co too low in energy beside many of their compounds, so one that has been made can seem unstable, most of all where that element is among its competing phases.", "r²SCAN can give a metal moments that are too large, or that the real one lacks, and can choose the wrong order."], "values": {"filled_shells": {"Fe 3d": {"electrons_per_atom": 6.5, "centre_eV": -3.67, "lower_mark_eV": -5.6, "upper_mark_eV": -1.1}, "Ni 3d": {"electrons_per_atom": 8.8, "centre_eV": -2.05, "lower_mark_eV": -4.1, "upper_mark_eV": -0.8}, "Pd 4d": {"electrons_per_atom": 9.3, "centre_eV": -3.57, "lower_mark_eV": -5.6, "upper_mark_eV": -1.3}, "Pt 5d": {"electrons_per_atom": 9.1, "centre_eV": -3.79, "lower_mark_eV": -5.9, "upper_mark_eV": -1.4}}, "states_at_the_fermi_level_per_eV_per_atom": 0.71, "mean_states_per_eV_per_atom_in_ranges_from_the_fermi_level": {"−1.5 to 0 eV": 1.17, "−0.3 to 0 eV": 0.64, "0 to 0.3 eV": 0.83, "0 to 1.5 eV": 0.92}, "shares_at_the_fermi_level_percent": {"Fe 3d": 32, "Ni 3d": 32, "Pd 4d": 14, "Pt 5d": 7, "the rest": 16}, "states_at_the_fermi_level_per_eV_per_atom_of_its_element": {"Fe 3d": 0.79, "Ni 3d": 0.78, "Pd 4d": 0.34, "Pt 5d": 0.34}}, "structure": {"cell": {"a": 8.225, "b": 3.81, "c": 5.947, "beta": 100.15}, "sites": [["Fe", "4i", 0.2904, 0, 0.8327], ["Ni", "4i", 0.1446, 0, 0.4357], ["Pd", "4i", 0.4189, 0, 0.283], ["Pt", "2a", 0, 0, 0]], "relaxed_in": "r²SCAN", "starting_structure": "a calculated one from the Alexandria database"}, "ground_state": {"method": "r²SCAN", "program": "our DFT code", "energy_above_hull_meV_per_atom": 79, "magnetic_order": "ferromagnetic"}, "notes_on_the_results": {"notes": ["Within 1.5 eV of the Fermi level the density of states, per eV and atom and averaged over about 0.1 eV, is highest (2.16) at −1.30 eV. Within 1.5 eV of the Fermi level it is lowest (0.62) at −0.15 eV."]}, "run_times": {"this_property": ["Our DFT code, r²SCAN single point with density of states (7 atoms, 600 k-points, 3,971-point k-mesh for the density of states, spin-polarised): 79 s on 16 vCPUs (AMD EPYC)."]}}